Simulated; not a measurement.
{"property": "hyperfine couplings of a paramagnetic defect, as ESR and ENDOR would see them", "host": "4H-SiC", "formula": "SiC", "defect": "Cl on a site of C next to P on a site of Si", "symbol": "Cl_C–P_Si", "charge": 1, "spin_S": "1/2", "lies_on": "the hexagonal site of C and the hexagonal site of Si", "method": "Every coupling is calculated by DFT, and not measured, in the plane-wave PAW program VASP 6.6.1 (a patched build), with the tensors as in Szász, Hornos, Marsman and Gali (Phys. Rev. B 88, 075202). Each is under its method's name: the screened hybrid HSE06; DD-PBE0, an unscreened hybrid with a share of 1/ε∞ = 0.151 of exact exchange (with ε∞ from r²SCAN in our DFT code); the meta-GGA r²SCAN; or the GGA PBEsol. With less exact exchange a trapped carrier tends to spread further. The cell has 160 sites, on r²SCAN's lattice from our DFT code, with the Γ point alone, a cutoff of 400 eV and the PAW files C, Cl_GW, P_GW and Si_GW. The starting structure and the spin came from an earlier search over sites, shapes and spins, in r²SCAN and HSE06 in our DFT code. HSE06 relaxed it at that spin, aiming at forces under 0.05 eV/Å. Each method was then made self-consistent at that one structure and spin, from HSE06's orbitals. To show the one k-point's error, which is probably smaller in the hybrids, PBEsol was also run on a 2×2×2 Monkhorst–Pack mesh. The contact term includes VASP's perturbative term for the core's polarisation at C, which VASP finds with a GGA's potential in every method. It leaves out the frozen core's polarisation at Cl, P and Si. The calculation is scalar-relativistic, with no spin–orbit coupling, and so has no g shift and no orbital term. It has no vibrations either. Nuclear spins, moments and abundances are from EasySpin's table, after Stone (IAEA INDC(NDS)-0658 and 0650).", "lab_check": "For nuclei other than transition-metal guests' own, the method passed its check against 73 measured couplings of 45 centres: HSE06's median error in a coupling's size was 7%, with 65 within 30%. DD-PBE0's was 7%, r²SCAN's 10% and PBEsol's 19%. HSE06's median error in 16 measured quadrupole couplings' sizes was 8%, and 58 of 71 centres had the point group of their source's model. Signs weren't checked, and many of the measured values were read from abstracts or from others' tables. Another 8 measured centres have no finished calculation.", "known_error": "In tests in HSE06 on a few centres, the largest coupling of the atom with the most spin changed by up to 7% in a cell twice as large (5 centres, in SiC, AlN, Si₃N₄ and HfO₂), by up to 3% with a higher cutoff and finer grids (9 centres), and by under 1% when relaxed further (10). In the first two of those tests, weaker couplings changed by up to 11% and 6%. All of those were at the Γ point. For five more centres in smaller cells of InGaZnO₄, In₂O₃ and ZnO, three of them at a mean-value point, the higher cutoff and finer grids changed none by over 4%. In narrower gaps the spin reaches further, and the errors are larger: for Se⁺ in Si, in PBEsol, 512 sites on a mesh changed the nearest Si's coupling by about 20%, and a weaker one by over a factor of two. Each PAW file was tested on a few small radicals or free ions, against all-electron X2C in PySCF in the same functional, with the coupling's operator by our own code. Each isotope below has VASP's error in a for the worst test with s-like spin, and for the worst with pure p or d spin, whose a comes from polarisation alone, where there was such a test. Those errors are percentages of the all-electron HSE06 value, and a positive one lies on the side away from zero. With p or d spin, much of r²SCAN's and PBEsol's difference from HSE06 in a is this error in the core's treatment, so b and the atoms' spins compare the functionals more fairly. The field gradients weren't tested in that way. Quadrupole couplings of B, Zn, Ga, Ge and In may be somewhat off. Searching 61 defects again, with three times the random moves, found a lower state at 7 of their 183 stable charges (4%).", "definitions": "Couplings are for H = S·A·I, with the state's whole spin S, and include the sign of the isotope's magnetic moment. The isotropic part a is the contact term. The axial part b is half of the dipolar principal value of largest size, so an axial tensor has a + 2b along its axis and a − b across it. At g = 2, 28.0 MHz splits a line by 1 mT. Vzz is the electric field gradient's principal value of largest size, and η is |Vxx − Vyy|/|Vzz|. In the methods other than HSE06, b and Vzz are from the principal values whose axes lie nearest to HSE06's. An atom's spin is the net spin, in electrons, of all the space that is nearer to it than to any other atom, so a vacancy's is shared among its neighbours. The parts by angular momentum are those within its PAW sphere, which misses much of a diffuse orbital and can take in some of a neighbour's. Places are in Å from the defect's middle. They and the axes are in the Cartesian frame of the primitive cell below. A small v is a vacancy.", "structure_in_HSE06": {"in_words": "One Cl lies on a 4-fold site of C, with 3 Si at 2.20 to 2.46 Å and 1 P at 2.74 Å. One P lies 0.84 Å from a 4-fold site of Si, with 3 C at 1.81 Å and 3 Si at 2.47 Å. Those two atoms are 2.74 Å apart.", "atoms_as_element_x_y_z_spin": ["Cl 0.00 0.00 1.37 0.02", "P 0.00 0.00 -1.37 0.00", "C -1.56 -0.90 -1.18 0.00", "C 0.00 1.80 -1.18 0.00", "C 1.55 -0.90 -1.19 0.00", "Si -1.79 -1.04 2.10 0.02", "Si 1.79 -1.04 2.11 0.02", "Si 0.00 2.32 2.19 0.30", "Si 1.52 -0.88 -3.11 0.00", "Si -1.52 -0.87 -3.11 0.00", "Si 0.00 1.76 -3.11 0.00"]}, "spin_on_all_atoms_by_element": {"HSE06": {"C": 0.27, "Cl": 0.02, "P": 0.0, "Si": 0.71}, "DD-PBE0": {"C": 0.27, "Cl": 0.02, "P": 0.0, "Si": 0.71}, "r²SCAN": {"C": 0.27, "Cl": 0.02, "P": 0.0, "Si": 0.71}, "PBEsol": {"C": 0.28, "Cl": 0.02, "P": 0.0, "Si": 0.69}, "PBEsol on the mesh": {"C": 0.31, "Cl": 0.02, "P": 0.0, "Si": 0.67}}, "isotopes": {"³⁵Cl": {"I": "3/2", "γ/2π_MHz/T": 4.177, "Q_barn": -0.0817, "natural_abundance_percent": 75.78, "tests_on_radicals": {"with s-like spin": {"all_electron_a_in_HSE06_MHz": 75.1, "VASP's_error_percent": {"HSE06": 2, "r²SCAN": -10, "PBEsol": 9}}, "with pure p spin": {"all_electron_a_in_HSE06_MHz": -17.0, "VASP's_error_percent": {"HSE06": -28, "r²SCAN": 82, "PBEsol": -97}}, "VASP's_error_in_b_in_HSE06_percent": 0}}, "³¹P": {"I": "1/2", "γ/2π_MHz/T": 17.251, "natural_abundance_percent": 100.0, "tests_on_radicals": {"with s-like spin": {"all_electron_a_in_HSE06_MHz": 1159, "VASP's_error_percent": {"HSE06": 2, "r²SCAN": -4, "PBEsol": 3}}, "with pure p spin": {"all_electron_a_in_HSE06_MHz": 131, "VASP's_error_percent": {"HSE06": 14, "r²SCAN": -21, "PBEsol": 31}}, "VASP's_error_in_b_in_HSE06_percent": -1}}, "²⁹Si": {"I": "1/2", "γ/2π_MHz/T": -8.465, "natural_abundance_percent": 4.6832, "tests_on_radicals": {"with s-like spin": {"all_electron_a_in_HSE06_MHz": -416, "VASP's_error_percent": {"HSE06": 1, "r²SCAN": -5, "PBEsol": 2}}, "with pure p spin": {"all_electron_a_in_HSE06_MHz": -145, "VASP's_error_percent": {"HSE06": 3, "r²SCAN": -15, "PBEsol": 8}}, "VASP's_error_in_b_in_HSE06_percent": -1}}, "¹³C": {"I": "1/2", "γ/2π_MHz/T": 10.708, "natural_abundance_percent": 1.07, "tests_on_radicals": {"with s-like spin": {"all_electron_a_in_HSE06_MHz": 288, "VASP's_error_percent": {"HSE06": 1, "r²SCAN": 9, "PBEsol": 5}}, "with pure p spin": {"all_electron_a_in_HSE06_MHz": 83.2, "VASP's_error_percent": {"HSE06": 5, "r²SCAN": 40, "PBEsol": 19}}, "VASP's_error_in_b_in_HSE06_percent": 3}}}, "about_the_shells": "No symmetry was imposed on the runs. The approximate point group has those of the crystal's operations that keep the nearby atoms within 0.07 Å (0.2 Å in a flexible network, if its bonds match), and the main spins and their couplings within 15%, in HSE06 or on a mesh if one was run. Spins and tensors are averaged over it, since the supercell and its k-point often have less symmetry than the defect. Where they split like nuclei by more than that, the group found is too low. A shell is the nuclei of one element that lie about as far from the defect's middle and whose principal values match within about 5% of the largest, by symmetry or by chance. Its values are their mean, and its place, neighbours and axis are those of one of them. Only the defect's own atoms, those with the most spin and the most strongly coupled are given, and none that lies nearly as close to the defect's image in the next cell. The values are for one frozen structure, whose spin can be gathered on fewer atoms than ESR finds. A real centre that hops or tunnels between like distortions shows their average, and one on another of the host's sites may differ.", "approximate_point_group": "Cs", "shells": [{"nucleus": "³⁵Cl", "count": 1, "role": "the defect's own", "place_Å": "0.00 0.00 1.37", "from_the_nearest_atom_with_the_most_spin_Å": 2.46, "neighbours": "3 Si at 2.20 to 2.46 Å", "spin_on_each_atom": {"HSE06": 0.021, "DD-PBE0": 0.022, "r²SCAN": 0.021, "PBEsol": 0.023, "PBEsol on the mesh": 0.022}, "spin_in_its_sphere_in_HSE06": {"s": 0.007, "p": 0.006, "d": 0.003}, "isotropic_a_MHz": {"HSE06": 68.8, "DD-PBE0": 71.6, "r²SCAN": 65.9, "PBEsol": 77.1, "PBEsol on the mesh": 66.8}, "axial_b_MHz": {"HSE06": 2.21, "DD-PBE0": 2.23, "r²SCAN": 2.09, "PBEsol": 2.21, "PBEsol on the mesh": 2.16}, "principal_values_in_HSE06_MHz": [73.2, 66.9, 66.3], "axis_of_b_in_HSE06": "0.00 0.46 0.89", "quadrupole_coupling_eQVzz/h_MHz": {"HSE06": 22.4, "DD-PBE0": 22.2, "r²SCAN": 22.0, "PBEsol": 21.2, "PBEsol on the mesh": 21.8}, "η_in_HSE06": 0.72}, {"nucleus": "³¹P", "count": 1, "role": "the defect's own", "caution": "Some of these results are doubtful; see the notes after them.", "place_Å": "0.00 0.00 -1.37", "from_the_nearest_atom_with_the_most_spin_Å": 4.25, "neighbours": "3 C at 1.81 Å and 3 Si at 2.47 Å", "spin_on_each_atom": {"HSE06": 0.0, "DD-PBE0": 0.0, "r²SCAN": 0.0, "PBEsol": 0.0, "PBEsol on the mesh": 0.0}, "isotropic_a_MHz": {"HSE06": 6.66, "DD-PBE0": 7.65, "r²SCAN": 7.27, "PBEsol": 10.2, "PBEsol on the mesh": 6.04}, "axial_b_MHz": {"HSE06": 0.15, "DD-PBE0": 0.14, "r²SCAN": 0.14, "PBEsol": 0.11, "PBEsol on the mesh": 0.15}, "principal_values_in_HSE06_MHz": [6.97, 6.52, 6.5], "axis_of_b_in_HSE06": "0.00 0.58 0.81", "notes_on_the_results": {"caution": ["Between the one k-point and the mesh, PBEsol differs by over a third in this shell's largest hyperfine coupling, so every method is rough there."]}}, {"nucleus": "²⁹Si", "count": 1, "role": "the one with the most spin in HSE06", "place_Å": "0.00 2.32 2.19", "neighbours": "3 C at 1.83 Å and 1 Cl at 2.46 Å", "spin_on_each_atom": {"HSE06": 0.304, "DD-PBE0": 0.287, "r²SCAN": 0.304, "PBEsol": 0.238, "PBEsol on the mesh": 0.246}, "spin_in_its_sphere_in_HSE06": {"s": 0.013, "p": 0.128, "d": 0.013}, "isotropic_a_MHz": {"HSE06": -99.2, "DD-PBE0": -89.2, "r²SCAN": -117, "PBEsol": -73.5, "PBEsol on the mesh": -77.9}, "axial_b_MHz": {"HSE06": -43.6, "DD-PBE0": -41.4, "r²SCAN": -42.5, "PBEsol": -35.0, "PBEsol on the mesh": -36.2}, "principal_values_in_HSE06_MHz": [-186, -55.7, -55.6], "axis_of_b_in_HSE06": "0.00 0.94 0.34"}, {"nucleus": "¹³C", "count": 1, "place_Å": "0.00 1.78 3.94", "from_the_nearest_atom_with_the_most_spin_Å": 1.83, "neighbours": "4 Si at 1.83 to 1.90 Å", "spin_on_each_atom": {"HSE06": 0.028, "DD-PBE0": 0.028, "r²SCAN": 0.026, "PBEsol": 0.027, "PBEsol on the mesh": 0.028}, "spin_in_its_sphere_in_HSE06": {"s": 0.004, "p": 0.002}, "isotropic_a_MHz": {"HSE06": 27.3, "DD-PBE0": 26.7, "r²SCAN": 30.4, "PBEsol": 24.5, "PBEsol on the mesh": 22.0}, "core's_part_of_a_in_HSE06_MHz": 0.38, "axial_b_MHz": {"HSE06": 1.5, "DD-PBE0": 1.42, "r²SCAN": 1.53, "PBEsol": 1.26, "PBEsol on the mesh": 1.44}, "principal_values_in_HSE06_MHz": [30.3, 25.9, 25.7], "axis_of_b_in_HSE06": "0.00 0.97 -0.23"}, {"nucleus": "²⁹Si", "count": 2, "place_Å": "-1.53 4.47 2.00", "from_the_nearest_atom_with_the_most_spin_Å": 2.65, "neighbours": "4 C at 1.88 to 1.90 Å", "spin_on_each_atom": {"HSE06": 0.053, "DD-PBE0": 0.051, "r²SCAN": 0.051, "PBEsol": 0.045, "PBEsol on the mesh": 0.044}, "spin_in_its_sphere_in_HSE06": {"s": 0.003, "p": 0.002, "d": 0.013}, "isotropic_a_MHz": {"DD-PBE0": -25.8, "PBEsol": -27.4, "PBEsol on the mesh": -21.0}, "axial_b_MHz": {"HSE06": -1.19, "DD-PBE0": -1.2, "r²SCAN": -1.08, "PBEsol": -1.2, "PBEsol on the mesh": -1.16}, "principal_values_in_HSE06_MHz": [-27.8, -24.3, -24.1], "axis_of_b_in_HSE06": "0.88 -0.12 0.46"}, {"nucleus": "¹³C", "count": 1, "place_Å": "0.00 3.57 6.41", "from_the_nearest_atom_with_the_most_spin_Å": 4.4, "neighbours": "4 Si at 1.88 to 1.90 Å", "spin_on_each_atom": {"HSE06": 0.015, "DD-PBE0": 0.015, "r²SCAN": 0.015, "PBEsol": 0.014, "PBEsol on the mesh": 0.016}, "spin_in_its_sphere_in_HSE06": {"s": 0.003, "p": 0.008}, "isotropic_a_MHz": {"HSE06": 23.6, "DD-PBE0": 23.0, "r²SCAN": 23.6, "PBEsol": 21.5, "PBEsol on the mesh": 20.7}, "core's_part_of_a_in_HSE06_MHz": -0.96, "axial_b_MHz": {"HSE06": 1.45, "DD-PBE0": 1.41, "r²SCAN": 1.44, "PBEsol": 1.28, "PBEsol on the mesh": 1.51}, "principal_values_in_HSE06_MHz": [26.5, 22.2, 22.1], "axis_of_b_in_HSE06": "0.00 0.06 1.00"}, {"nucleus": "¹³C", "count": 2, "place_Å": "-3.08 5.34 1.36", "from_the_nearest_atom_with_the_most_spin_Å": 4.39, "neighbours": "4 Si at 1.86 to 1.89 Å", "spin_on_each_atom": {"HSE06": 0.013, "DD-PBE0": 0.013, "r²SCAN": 0.013, "PBEsol": 0.013, "PBEsol on the mesh": 0.014}, "spin_in_its_sphere_in_HSE06": {"s": 0.004, "p": 0.005}, "isotropic_a_MHz": {"HSE06": 23.8, "DD-PBE0": 24.1, "r²SCAN": 23.7, "PBEsol": 24.4, "PBEsol on the mesh": 20.8}, "core's_part_of_a_in_HSE06_MHz": -0.49, "axial_b_MHz": {"HSE06": 1.08, "DD-PBE0": 1.04, "r²SCAN": 1.07, "PBEsol": 0.91, "PBEsol on the mesh": 1.11}, "principal_values_in_HSE06_MHz": [26.0, 22.8, 22.7], "axis_of_b_in_HSE06": "0.68 -0.41 0.61"}, {"nucleus": "²⁹Si", "count": 1, "place_Å": "0.00 3.59 4.52", "from_the_nearest_atom_with_the_most_spin_Å": 2.65, "neighbours": "4 C at 1.89 to 1.90 Å", "spin_on_each_atom": {"HSE06": 0.055, "DD-PBE0": 0.053, "r²SCAN": 0.053, "PBEsol": 0.046, "PBEsol on the mesh": 0.047}, "spin_in_its_sphere_in_HSE06": {"p": 0.001, "d": 0.014}, "isotropic_a_MHz": {"PBEsol": -1.29, "PBEsol on the mesh": -3.5}, "axial_b_MHz": {"HSE06": -1.43, "DD-PBE0": -1.46, "r²SCAN": -1.32, "PBEsol": -1.48, "PBEsol on the mesh": -1.37}, "principal_values_in_HSE06_MHz": [-3.28, 1.02, 0.99], "axis_of_b_in_HSE06": "0.00 -0.13 0.99"}], "agreement_between_methods": {"about": "Each is against HSE06. The overlap is 1 − Σ|s − s′|/Σ(|s| + |s′|) over all atoms, and is 1 where their spins are the same. The counts and the mean are over the shells above that have a principal value of 5 MHz or more in HSE06, and the mean is of the changes' sizes, in the principal value whose axis lies nearest to that of HSE06's largest.", "DD-PBE0": {"overlap_of_the_atoms'_spins": 0.97, "shells_with_the_same_sign_of_a": "7 of 7", "same_strongest_shell": true, "mean_change_in_the_largest_principal_value_percent": 5}, "r²SCAN": {"overlap_of_the_atoms'_spins": 0.99, "shells_with_the_same_sign_of_a": "7 of 7", "same_strongest_shell": true, "mean_change_in_the_largest_principal_value_percent": 6}, "PBEsol": {"overlap_of_the_atoms'_spins": 0.89, "shells_with_the_same_sign_of_a": "7 of 7", "same_strongest_shell": true, "mean_change_in_the_largest_principal_value_percent": 16}}, "host_crystal": {"space_group": "P6_3mc", "primitive_cell_Å": ["3.0779 0.0000 0.0000", "-1.5390 2.6655 0.0000", "0.0000 0.0000 10.0772"], "supercell_matrix": [[0, 4, 0], [2, -1, -1], [-5, -2, 0]], "nearest_image_Å": 12.3}, "run_times": ["a rough start in PBEsol or PBEsol+U, an HSE06 relaxation, and the couplings in HSE06 and then in the three other methods, and in PBEsol on a mesh, in VASP (160 atoms): 3,711 s on 16 vCPUs (Intel Xeon)."]}